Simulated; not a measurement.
{"formula": "HfTi2NiPd3As4", "space_group": "Pm", "property": "orbital make-up of the electronic states", "method": {"name": "r²SCAN, with Löwdin's projections of the states", "program": "our DFT code", "known_error": "In our tests on 61 crystals, our DFT code and VASP agreed within 0.05 eV on a centre and 1 point on a share nine times in ten, but another choice of orbitals often changes a share by 10 to 60% of itself, and typically moves a centre by 0.1 eV, or by 0.3 for an early metal's d and 0.7 for a metal's p."}, "notes": ["Our DFT code projects the states on free atoms' orbitals, made orthogonal by Löwdin's method, and our own script averages over energy, so counts and shares are approximate.", "A shell's centre is the mean energy of the middle 80% of its filled states, over all its element's atoms, and its marks are the means around their 10% and 90% points. Its count includes its share of the bonds, so a formally empty shell has one too.", "Energies are from the Fermi level, and states are counted down to −12 eV, or −17 for Hf 5d, Ti 3d, As 4s and As 4p. A shell may have gaps between its marks, so its centre is a mean and needn't be a level. Weight in a distant band can pull a mark far out, and the centre too.", "Densities of states are of both spins, and are converged to about 5%, except beside narrow peaks and in dips. Those at the Fermi level are averaged over about 0.1 eV, so beside a steep edge they take in its tail.", "The rest of the states lies in shells that aren't named, such as most elements' outer s, or in no orbital, as between the atoms. Most metals' empty p shells aren't projected on, so their neighbours' counts and shares take in part of that weight.", "These states are calculated without spin–orbit coupling, which would split Hf 5d."], "values": {"filled_shells": {"Hf 5d": {"electrons_per_atom": 3.0, "centre_eV": -3.3, "lower_mark_eV": null, "upper_mark_eV": -0.8}, "Ti 3d": {"electrons_per_atom": 2.9, "centre_eV": -2.28, "lower_mark_eV": -6.2, "upper_mark_eV": -0.6}, "Ni 3d": {"electrons_per_atom": 8.9, "centre_eV": -2.19, "lower_mark_eV": -4.0, "upper_mark_eV": -0.9}, "Pd 4d": {"electrons_per_atom": 9.2, "centre_eV": -3.79, "lower_mark_eV": -5.7, "upper_mark_eV": -1.8}, "As 4s": {"electrons_per_atom": 1.6, "centre_eV": -12.18, "lower_mark_eV": -13.1, "upper_mark_eV": -7.5}, "As 4p": {"electrons_per_atom": 3.8, "centre_eV": -4.3, "lower_mark_eV": -6.5, "upper_mark_eV": -1.2}}, "states_at_the_fermi_level_per_eV_per_atom": 0.13, "mean_states_per_eV_per_atom_in_ranges_from_the_fermi_level": {"−1.5 to 0 eV": 0.59, "−0.3 to 0 eV": 0.13, "0 to 0.3 eV": 0.42, "0 to 1.5 eV": 0.7}, "shares_at_the_fermi_level_percent": {"Ti 3d": 43, "As 4p": 18, "Pd 4d": 14, "Hf 5d": 11, "Ni 3d": 9, "As 4s": 1, "the rest": 4}, "states_at_the_fermi_level_per_eV_per_atom_of_its_element": {"Hf 5d": 0.16, "Ti 3d": 0.31, "Ni 3d": 0.13, "Pd 4d": 0.07, "As 4s": 0.003, "As 4p": 0.067}}, "structure": {"cell": {"a": 6.348, "b": 3.791, "c": 7.567, "beta": 91.79}, "sites": [["Hf", "1a", 0, 0, 0], ["Ti", "1b", 0.0798, 0.5, 0.3756], ["Ti", "1b", 0.5718, 0.5, 0.4933], ["Ni", "1a", 0.3912, 0, 0.249], ["Pd", "1a", 0.9015, 0, 0.6282], ["Pd", "1b", 0.185, 0.5, 0.7565], ["Pd", "1b", 0.6828, 0.5, 0.1166], ["As", "1a", 0.3057, 0, 0.5505], ["As", "1a", 0.784, 0, 0.3161], ["As", "1b", 0.2882, 0.5, 0.0835], ["As", "1b", 0.7465, 0.5, 0.7982]], "relaxed_in": "r²SCAN", "starting_structure": "a calculated one from the Open Quantum Materials Database"}, "ground_state": {"method": "r²SCAN", "program": "our DFT code", "energy_above_hull_meV_per_atom": 19, "magnetic_order": "none"}, "notes_on_the_results": {"notes": ["Part of Hf 5d lies far down, among the s bands, which pull its lower mark down to −8.5 eV, so that isn't given as a value.", "Within 1.5 eV of the Fermi level the density of states, per eV and atom and averaged over about 0.1 eV, is highest (0.99) at +1.30 eV. Within 1.5 eV of the Fermi level it is lowest (0.11) at −0.10 eV."]}, "run_times": {"this_property": ["Our DFT code, r²SCAN single point with density of states (11 atoms, 270 k-points, 1,683-point k-mesh for the density of states): 89 s on 16 vCPUs (AMD EPYC)."]}}